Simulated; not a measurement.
{"material": "PtSSe on WSi₂N₄", "family": "stacked monolayers of unlike semiconductors", "design": {"first": "WSi2N4", "second": "PtSSe"}, "what": "The band offsets of one monolayer on another. The barrier for an electron is the second sheet's conduction edge less the first's, and for a hole the first's valence edge less the second's. Where a sheet's two faces are of different elements, the one named last faces the other sheet. A polar sheet's free structure may be given either way up. No sheet's stability was tested. Structures are Cartesian, in Å.", "method": "Each free sheet is relaxed in r²SCAN+rVV10 within its structure type, after a rough relaxation in PBEsol. Its band edges against the vacuum are HSE06's, with r²SCAN's shift by spin–orbit coupling. A slightly strained common cell, relaxed in r²SCAN+rVV10, adds the dipole that joining makes. It stands for a twisted or incommensurate stack, on which the spacing and binding depend. The sheets' mixing of states and screening of each other are left out, as are excitons, and an alloy is one ordered cell. All is in VASP, without spin polarisation.", "check_against_measurements": {"summary": "No barrier for electrons was scored against a measurement in this family. Five between dichalcogenides of Mo, W or Pt were missed by 0.07 eV on average (Baranowski 2017, Li 2021, Catanzaro 2023, Zhao 2024, Zhang 2025). The one that was found for another sheet, from MoS₂ into BN, is converted from two measurements for holes that disagree (Xing 2020, Huberich 2026), and the calculation is 1.3 eV under their mean. The barrier for holes failed its check, mostly through doubtful measurements that it missed by up to 2.8 eV, as from WSe₂ into SnS₂ (Zribi 2019). It was 0.4 to 0.5 eV too small into BN from three dichalcogenides (Ulstrup 2019, Sushko 2020, Magorrian 2022), and 0.4 too large from MoSe₂ into PbI₂ (Xiao 2020). From WS₂ into GaS it is 0.97 eV, against 0.58 for stoichiometric GaS and 0.92 for a sulphur-poor film (Lu 2021). The least change below is a guess from those misses. No binding energy was checked.", "properties": {"barrier for electrons": {"bar": "unchecked", "least_change_taken_as_resolved": "0.6 eV"}}, "failed": {"barrier for holes": "an error in a change of 1.12 eV, against a bar of 0.35 and 1.07 for predicting no change, mostly through three doubtful measurements among nine"}}, "caution": "Some of these results are doubtful; see the notes after them.", "first": {"name": "WSi2N4", "formula": "WSi2N4", "structure_type": "seven planes, like MoSi₂N₄", "edges_against_the_facing_vacuum_eV": {"r2SCAN": {"valence": -5.199, "conduction": -2.913}, "HSE06": {"valence": -5.583, "conduction": -2.824}, "HSE06_with_spin_orbit_shift": {"valence": -5.598, "conduction": -2.868}}, "edges_in_this_cell's_zone": ["Γ", "K"], "gap_eV": 2.73, "least_direct_gap_eV": 2.76, "vacuum_rise_from_far_to_facing_side_eV": 0.0, "before_relaxing": {"symbols": ["N", "Si", "N", "W", "N", "Si", "N"], "cell": [[2.9484, 0.0, 0.0], [-1.4742, 2.553389, 0.0], [0.0, 0.0, 21.318539]], "positions": [[1.4742, 0.85113, 7.0], [0.0, 1.70226, 7.643982], [0.0, 1.70226, 9.463982], [0.0, 0.0, 10.659269], [0.0, 1.70226, 11.854557], [0.0, 1.70226, 13.674557], [1.4742, 0.85113, 14.318539]]}, "relaxed": {"symbols": ["N", "Si", "N", "W", "N", "Si", "N"], "cell": [[2.895136, 0.0, 0.0], [-1.447568, 2.507261, 0.0], [0.0, 0.0, 20.969224]], "positions": [[1.447568, 0.835754, 7.0], [0.0, 1.671507, 7.492922], [0.0, 1.671507, 9.227917], [0.0, -0.0, 10.484612], [0.0, 1.671507, 11.741307], [0.0, 1.671507, 13.476302], [1.447568, 0.835754, 13.969224]]}}, "second": {"name": "PtSSe", "formula": "PtSeS", "structure_type": "octahedra, like CdI₂", "edges_against_the_facing_vacuum_eV": {"r2SCAN": {"valence": -5.9, "conduction": -4.115}, "HSE06": {"valence": -6.179, "conduction": -3.911}, "HSE06_with_spin_orbit_shift": {"valence": -6.042, "conduction": -3.931}}, "edges_in_this_cell's_zone": ["Γ", "0.45 Å⁻¹ from Γ"], "gap_eV": 2.111, "least_direct_gap_eV": 2.29, "vacuum_rise_from_far_to_facing_side_eV": -0.744, "before_relaxing": {"symbols": ["S", "Pt", "Se"], "cell": [[3.4463, 0.0, 0.0], [-1.72315, 2.984583, 0.0], [0.0, 0.0, 16.970596]], "positions": [[-0.0, 1.989722, 7.0], [0.0, 0.0, 8.359818], [1.72315, 0.994861, 9.970596]]}, "relaxed": {"symbols": ["S", "Pt", "Se"], "cell": [[3.606292, 0.0, 0.0], [-1.803146, 3.12314, 0.0], [0.0, 0.0, 16.576884]], "positions": [[-0.0, 2.082093, 7.0], [-0.0, 0.0, 8.224162], [1.803146, 1.041047, 9.576884]]}}, "alignment": "type II, with electrons in PtSSe and holes in WSi₂N₄, 1.83 eV apart", "barriers_from_first_into_second_eV": {"electron": -0.904, "hole": 0.284}, "stack": {"principal_strains": [[0.0184, 0.0184], [-0.0174, -0.0174]], "spacing_A": 3.405, "rigid_binding_meV_per_A2": 17.48, "rise_of_second_sheet_by_the_dipole_eV": 0.159, "before_relaxing": {"symbols": ["N", "Si", "N", "W", "N", "Si", "N", "N", "Si", "N", "W", "N", "Si", "N", "N", "Si", "N", "W", "N", "Si", "N", "N", "Si", "N", "W", "N", "Si", "N", "N", "Si", "N", "W", "N", "Si", "N", "N", "Si", "N", "W", "N", "Si", "N", "N", "Si", "N", "W", "N", "Si", "N", "N", "Si", "N", "W", "N", "Si", "N", "N", "Si", "N", "W", "N", "Si", "N", "N", "Si", "N", "W", "N", "Si", "N", "N", "Si", "N", "W", "N", "Si", "N", "N", "Si", "N", "W", "N", "Si", "N", "N", "Si", "N", "W", "N", "Si", "N", "S", "Pt", "Se", "S", "Pt", "Se", "S", "Pt", "Se", "S", "Pt", "Se", "S", "Pt", "Se", "S", "Pt", "Se", "S", "Pt", "Se", "S", "Pt", "Se", "S", "Pt", "Se"], "cell": [[10.630419, 0.0, 0.0], [-5.315208, 9.206213, 0.0], [0.0, 0.0, 26.678108]], "positions": [[-2.862035, 6.845645, 7.0], [-1.226586, 7.317759, 7.492922], [-1.226586, 7.317759, 9.227917], [-2.453172, 8.498043, 10.484612], [-1.226586, 7.317759, 11.741307], [-1.226586, 7.317759, 13.476302], [-2.862035, 6.845645, 13.969224], [1e-06, 6.137475, 7.0], [1.63545, 6.609589, 7.492922], [1.63545, 6.609589, 9.227917], [0.408863, 7.789872, 10.484612], [1.63545, 6.609589, 11.741307], [1.63545, 6.609589, 13.476302], [1e-06, 6.137475, 13.969224], [2.862037, 5.429305, 7.0], [4.497485, 5.901419, 7.492922], [4.497485, 5.901419, 9.227917], [3.270899, 7.081702, 10.484612], [4.497485, 5.901419, 11.741307], [4.497485, 5.901419, 13.476302], [2.862037, 5.429305, 13.969224], [5.724072, 4.721135, 7.0], [7.359521, 5.193249, 7.492922], [7.359521, 5.193249, 9.227917], [6.132935, 6.373532, 10.484612], [7.359521, 5.193249, 11.741307], [7.359521, 5.193249, 13.476302], [5.724072, 4.721135, 13.969224], [-2.04431, 4.012964, 7.0], [-0.408862, 4.485078, 7.492922], [-0.408862, 4.485078, 9.227917], [-1.635448, 5.665362, 10.484612], [-0.408862, 4.485078, 11.741307], [-0.408862, 4.485078, 13.476302], [-2.04431, 4.012964, 13.969224], [0.817725, 3.304794, 7.0], [2.453174, 3.776908, 7.492922], [2.453174, 3.776908, 9.227917], [1.226587, 4.957192, 10.484612], [2.453174, 3.776908, 11.741307], [2.453174, 3.776908, 13.476302], [0.817725, 3.304794, 13.969224], [3.679761, 2.596624, 7.0], [5.315209, 3.068738, 7.492922], [5.315209, 3.068738, 9.227917], [4.088623, 4.249021, 10.484612], [5.315209, 3.068738, 11.741307], [5.315209, 3.068738, 13.476302], [3.679761, 2.596624, 13.969224], [6.541797, 1.888454, 7.0], [8.177245, 2.360568, 7.492922], [8.177245, 2.360568, 9.227917], [6.950659, 3.540851, 10.484612], [8.177245, 2.360568, 11.741307], [8.177245, 2.360568, 13.476302], [6.541797, 1.888454, 13.969224], [9.403832, 1.180283, 7.0], [0.408862, 1.652397, 7.492922], [0.408862, 1.652397, 9.227917], [-0.817724, 2.832681, 10.484612], [0.408862, 1.652397, 11.741307], [0.408862, 1.652397, 13.476302], [9.403832, 1.180283, 13.969224], [1.635449, 0.472113, 7.0], [3.270898, 0.944227, 7.492922], [3.270898, 0.944227, 9.227917], [2.044312, 2.124511, 10.484612], [3.270898, 0.944227, 11.741307], [3.270898, 0.944227, 13.476302], [1.635449, 0.472113, 13.969224], [-0.817723, 8.970156, 7.0], [6.132934, 0.236057, 7.492922], [6.132934, 0.236057, 9.227917], [4.906347, 1.41634, 10.484612], [6.132934, 0.236057, 11.741307], [6.132934, 0.236057, 13.476302], [-0.817723, 8.970156, 13.969224], [2.044313, 8.261986, 7.0], [3.679761, 8.7341, 7.492922], [3.679761, 8.7341, 9.227917], [7.768383, 0.70817, 10.484612], [3.679761, 8.7341, 11.741307], [3.679761, 8.7341, 13.476302], [2.044313, 8.261986, 13.969224], [4.906348, 7.553816, 7.0], [-4.088622, 8.025929, 7.492922], [-4.088622, 8.025929, 9.227917], [0.0, 0.0, 10.484612], [-4.088622, 8.025929, 11.741307], [-4.088622, 8.025929, 13.476302], [4.906348, 7.553816, 13.969224], [-1.461736, 5.284563, 19.678108], [-3.233472, 6.307475, 18.453946], [7.396947, 4.26165, 17.101224], [2.081737, 5.284563, 19.678108], [0.310001, 6.307475, 18.453946], [0.310001, 4.26165, 17.101224], [5.62521, 5.284563, 19.678108], [3.853474, 6.307475, 18.453946], [3.853474, 4.26165, 17.101224], [0.31, 2.215825, 19.678108], [-1.461736, 3.238738, 18.453946], [9.168683, 1.192912, 17.101224], [3.853473, 2.215825, 19.678108], [2.081737, 3.238738, 18.453946], [2.081737, 1.192912, 17.101224], [7.396946, 2.215825, 19.678108], [5.62521, 3.238738, 18.453946], [5.62521, 1.192912, 17.101224], [-3.233472, 8.353301, 19.678108], [0.31, 0.17, 18.453946], [5.625211, 7.330388, 17.101224], [0.310001, 8.353301, 19.678108], [3.853473, 0.17, 18.453946], [-1.461735, 7.330388, 17.101224], [3.853474, 8.353301, 19.678108], [7.396946, 0.17, 18.453946], [2.081738, 7.330388, 17.101224]]}, "relaxed": {"symbols": ["N", "Si", "N", "W", "N", "Si", "N", "N", "Si", "N", "W", "N", "Si", "N", "N", "Si", "N", "W", "N", "Si", "N", "N", "Si", "N", "W", "N", "Si", "N", "N", "Si", "N", "W", "N", "Si", "N", "N", "Si", "N", "W", "N", "Si", "N", "N", "Si", "N", "W", "N", "Si", "N", "N", "Si", "N", "W", "N", "Si", "N", "N", "Si", "N", "W", "N", "Si", "N", "N", "Si", "N", "W", "N", "Si", "N", "N", "Si", "N", "W", "N", "Si", "N", "N", "Si", "N", "W", "N", "Si", "N", "N", "Si", "N", "W", "N", "Si", "N", "S", "Pt", "Se", "S", "Pt", "Se", "S", "Pt", "Se", "S", "Pt", "Se", "S", "Pt", "Se", "S", "Pt", "Se", "S", "Pt", "Se", "S", "Pt", "Se", "S", "Pt", "Se"], "cell": [[10.630419, 0.0, 0.0], [-5.315208, 9.206213, 0.0], [0.0, 0.0, 26.959677]], "positions": [[-2.861967, 6.844672, 7.000499], [-1.226765, 7.317159, 7.473493], [-1.226682, 7.317823, 9.213], [-2.453391, 8.498071, 10.454053], [-1.226882, 7.317774, 11.698628], [-1.227505, 7.317131, 13.438026], [-2.865093, 6.843611, 13.908273], [-0.000101, 6.137504, 7.000831], [1.635003, 6.609982, 7.473114], [1.635238, 6.609579, 9.212418], [0.408493, 7.790062, 10.454481], [1.635461, 6.610024, 11.696223], [1.634909, 6.611911, 13.43434], [0.000886, 6.137617, 13.909597], [2.861174, 5.429308, 7.000843], [4.496588, 5.901111, 7.472813], [4.498063, 5.90118, 9.21198], [3.271134, 7.081422, 10.452606], [4.49714, 5.900513, 11.69469], [4.49483, 5.901195, 13.432693], [2.85984, 5.42995, 13.907894], [5.723236, 4.720765, 7.000729], [7.358882, 5.192821, 7.47312], [7.359683, 5.193297, 9.212529], [6.132939, 6.373382, 10.453283], [7.359188, 5.192531, 11.696611], [7.35885, 5.191643, 13.435128], [5.722077, 4.721819, 13.909059], [-2.043917, 4.013721, 7.000853], [-0.408352, 4.485293, 7.473203], [-0.408887, 4.485498, 9.212472], [-1.635339, 5.665465, 10.454835], [-0.407504, 4.48511, 11.696404], [-0.405739, 4.48453, 13.434422], [-2.040796, 4.012824, 13.905228], [0.818425, 3.305315, 7.000533], [2.453837, 3.776536, 7.472964], [2.453381, 3.776991, 9.212206], [1.226877, 4.957325, 10.454035], [2.454217, 3.776856, 11.695778], [2.454973, 3.775945, 13.433695], [0.821041, 3.300711, 13.903712], [3.680401, 2.595887, 7.000804], [5.315179, 3.068668, 7.473244], [5.315099, 3.068784, 9.212331], [4.088951, 4.248755, 10.453471], [5.314896, 3.069112, 11.696424], [5.315549, 3.069505, 13.434912], [3.680876, 2.594606, 13.909247], [6.541911, 1.889272, 7.000684], [8.177423, 2.361498, 7.472483], [8.176896, 2.360523, 9.211457], [6.950266, 3.540994, 10.453301], [8.177089, 2.361301, 11.692052], [8.179724, 2.36237, 13.429148], [6.545121, 1.892376, 13.904655], [9.403829, 1.181045, 7.0], [0.409687, 1.652222, 7.471807], [0.408967, 1.652652, 9.210681], [-0.817633, 2.832651, 10.45241], [0.409664, 1.652091, 11.691253], [0.410826, 1.650621, 13.427469], [9.405776, 1.180893, 13.892991], [1.636075, 0.471577, 7.000268], [3.271522, 0.943454, 7.472996], [3.270646, 0.944324, 9.212201], [2.04423, 2.124666, 10.452563], [3.270855, 0.944651, 11.695631], [3.270842, 0.942552, 13.433883], [1.63373, 0.468185, 13.90008], [-0.81741, 8.969303, 7.000989], [6.132821, 0.236739, 7.472849], [6.132359, 0.236099, 9.212093], [4.906032, 1.416946, 10.453627], [6.131996, 0.237406, 11.694926], [6.132467, 0.239745, 13.432557], [-0.817371, 8.97067, 13.90911], [2.043424, 8.262353, 7.000235], [3.67945, 8.734848, 7.471664], [3.679457, 8.733653, 9.210453], [7.768118, 0.708029, 10.451711], [3.679463, 8.734075, 11.690526], [3.678169, 8.736135, 13.426153], [2.04361, 8.267288, 13.90099], [4.905713, 7.553396, 7.000195], [-4.089142, 8.025215, 7.472173], [-4.088039, 8.025489, 9.211374], [0.000181, -0.000306, 10.451539], [-4.089199, 8.025028, 11.69375], [-4.091313, 8.02317, 13.430797], [4.901037, 7.554562, 13.898749], [-1.459885, 5.284404, 19.958881], [-3.231579, 6.308032, 18.703168], [7.395909, 4.262852, 17.30862], [2.083349, 5.28628, 19.956155], [0.309481, 6.306844, 18.703375], [0.307964, 4.265638, 17.308518], [5.62617, 5.284758, 19.956725], [3.854977, 6.306046, 18.700078], [3.854777, 4.260484, 17.307295], [0.309116, 2.217299, 19.957782], [-1.462322, 3.240383, 18.701789], [9.165353, 1.193134, 17.313905], [3.852523, 2.216341, 19.957548], [2.081658, 3.239215, 18.702027], [2.082919, 1.196242, 17.312207], [7.396486, 2.215233, 19.956864], [5.624905, 3.239585, 18.700971], [5.621203, 1.190477, 17.310137], [-3.23348, 8.352077, 19.959677], [0.31065, 0.170235, 18.70358], [5.63181, 7.329541, 17.310534], [0.309545, 8.35241, 19.956457], [3.85331, 0.169817, 18.703696], [-1.460188, 7.330745, 17.308143], [3.853662, 8.352183, 19.95503], [7.395322, 0.168929, 18.702306], [2.080908, 7.325162, 17.310432]]}}, "notes_on_the_results": {"warnings": ["One barrier is too near zero for this method to settle the type of alignment."]}, "run_times": ["r²SCAN+rVV10 relaxation of a free sheet in VASP, on 11×11 k-points (7 atoms): 219 s on 16 vCPUs (AMD EPYC).", "r²SCAN and HSE06 bands of a free sheet in VASP, on 18×18 k-points, 2 runs (3 to 7 atoms): 274 to 476 s each on 16 vCPUs (AMD EPYC, Intel Xeon).", "r²SCAN bands of a free sheet with spin–orbit coupling in VASP, on 36×36 k-points, 2 runs (3 to 7 atoms): 374 to 925 s each on 16 vCPUs (AMD EPYC, Intel Xeon).", "r²SCAN+rVV10 relaxation of a free sheet in VASP, on 9×9 k-points (3 atoms): 334 s on 16 vCPUs (Intel Xeon).", "r²SCAN+rVV10 search for the stack's spacing in VASP, on 2×2 k-points (118 atoms): 925 s on 60 vCPUs (Intel Xeon).", "r²SCAN+rVV10 relaxation of the stack in VASP, on 2×2 k-points (118 atoms): 1,427 s on 60 vCPUs (Intel Xeon).", "r²SCAN+rVV10 energy and dipole of the stack in VASP, on 2×2 k-points (118 atoms): 800 s on 60 vCPUs (AMD EPYC).", "r²SCAN+rVV10 energy and dipole of the stack's lower sheet in VASP, on 2×2 k-points (91 atoms): 415 s on 60 vCPUs (Intel Xeon).", "r²SCAN+rVV10 energy and dipole of the stack's upper sheet in VASP, on 2×2 k-points (27 atoms): 585 s on 60 vCPUs (Intel Xeon)."]}